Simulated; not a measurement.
{"formula": "Sr3SnAs4", "space_group": "Pnma", "property": "point defect", "of": {"defect": "Te on As's site", "site": ["As", "4c", 0.0205, 0.25, 0.3897]}, "method": {"name": "DD-RSH-CAM supercell at one k-point, with the atoms held where r²SCAN+rVV10 left them after a search in PBEsol, and corrected for its size", "program": "VASP 6.6.1, with our DFT code for the band gap and the permittivities, and pydefect 0.10.1 for the correction", "known_error": "Seventeen donors' levels were 0.19 eV from measured ones on average, but the six deeper than 0.1 eV were 0.4 off and the worst 1.7."}, "notes": ["Charges from +1 to −1 were calculated, in a supercell of 64 atoms whose images lie 13.1 Å apart. There, at one mean-value k-point, away from Γ, VASP relaxed 13 defect structures with PBEsol, and then, with r²SCAN+rVV10, the best at each charge that the defect held. A relaxation stops, often at its first step in the second functional, once it is predicted to gain under 4 meV more in the first or 8 meV in the second, and that gain is counted. One that runs out of steps may have up to 50 meV left. The size correction (after Kumagai and Oba) uses a static permittivity of 19 to 29 by axis. Of three sites it is on the one that is lowest at a charge of +1, by 0.44 and 0.85 eV in PBEsol. Its other charges were started only there, and on another site its levels may differ.", "Only the nearest neighbours are listed, so longer bonds may be left out."], "caution": "Some of these results are doubtful; see the notes after them.", "structure": {"cell": {"a": 8.546, "b": 10.811, "c": 9.982}, "sites": [["Sr", "4c", 0.156, 0.25, 0.0903], ["Sr", "8d", 0.0514, 0.5536, 0.3102], ["Sn", "4c", 0.265, 0.25, 0.5425], ["As", "4c", 0.0205, 0.25, 0.3897], ["As", "4c", 0.1849, 0.25, 0.7879], ["As", "8d", 0.1304, 0.5327, 0.9603]], "relaxed_in": "r²SCAN+rVV10", "starting_structure": "a calculated one from the Alexandria database"}, "values": {"host_band_gap_eV": 1.18, "stable_charges": [1, 0], "further_charges_may_be_stable": true, "transition_levels": [{"charges": "+1/0", "above_valence_band_eV": null, "below_conduction_band_eV": null}]}, "ground_state": {"method": "r²SCAN+rVV10", "program": "our DFT code", "energy_above_hull_meV_per_atom": 83, "magnetic_order": "none"}, "notes_on_the_results": {"notes": ["VASP then ran DD-RSH-CAM on two of the defect's structures and on the perfect cell, with the atoms held. Those are the states that were stable in r²SCAN or might become so, and the hybrid hasn't tested any other charge. The valence-band top is the perfect cell's highest level, moved by r²SCAN's step from its k-point to the true top, and the gap of 1.2 eV is DD-RSH-CAM's by our DFT code. These values leave out spin–orbit coupling, which hardly changes the ground state's gap. DD-RSH-CAM's share of exact exchange falls from 100% at short range to 8% at long range, which is the inverse of the crystal's electronic permittivity, and is half way between at 0.4 Å.", "A carrier is widely spread in the hybrid. In so small a cell its exchange with itself and the size correction then make its level too deep, so that isn't settled.", "As the Fermi level rises through the gap, the defect's charge goes from +1 to 0. (+1/0) isn't settled, and came out 0.96 eV above the valence-band top and 0.22 eV below the conduction-band bottom. No negative state was found to be stable in the gap.", "Counting from the valence-band top, the study from r²SCAN+rVV10's energies, in HSE06's gap of 1.1 eV, has (+1/0) at 0.99 eV. That puts (+1/0) 0.15 eV below HSE06's conduction-band bottom.", "At a charge of +1, it has 1 Sn at 2.93 Å and 4 Sr at 3.30 to 3.47 Å, where As had 1 Sn at 2.59 Å and 4 Sr at 3.12 to 3.39 Å. At a charge of 0, with one unpaired electron and 52% of the atoms' spin on two Sn and four As, it has 1 Sn at 3.08 Å, 6 Sr at 3.30 to 3.69 Å and 1 As at 3.75 Å, where As had 1 Sn at 2.59 Å, 6 Sr at 3.12 to 3.72 Å and 1 As at 3.86 Å.", "At a charge of 0 a carrier has a wide orbital, which in so small a cell gains up to 0.12 eV too much by exchange with itself, so it may be bound that much less.", "At a charge of −1 the extra electrons spread widely from each of the search's usual starting structures that settled in PBEsol, whose conduction band lies too low. So four distorted starting structures were relaxed again at a k-point where that band lies 0.17 eV higher. None gave a settled structure with those electrons localised in the gap. A DX centre isn't ruled out.", "The remaining notes are on the crystal's structure and ground state.", "At its size, the gap in r²SCAN+rVV10 is typically 20 to 40% too narrow, by our tests, and can be under half the real one."]}, "run_times": {"this_property": ["Our DFT code, r²SCAN DFPT permittivity and Born charges with their ground state (32 atoms, 36 k-points, 288-point k-mesh for the density and further k-points of its own for the field's response): 13 min on 32 vCPUs (AMD EPYC).", "Our DFT code, RPA@r²SCAN dielectric matrix at one q-point with its ground state (32 atoms, 1 k-point, 3,847 empty bands, 100 eV screening cutoff): 3.9 min on 16 vCPUs (Intel Xeon).", "Our DFT code, DD-RSH-CAM single point (32 atoms, 8 k-points): 2.0 min on 32 vCPUs (AMD EPYC).", "Our DFT code, DD-RSH-CAM's screened stand-in single point with band energies (32 atoms, 8 k-points, bands at 5 k-points): 6.0 min on 32 vCPUs (AMD EPYC).", "Our DFT code, r²SCAN single point, 2 runs (32 atoms): 9 s (54 k-points) and 12 s (3×3×3 k-mesh) on 16 vCPUs (AMD EPYC).", "Our DFT code, r²SCAN single point with band energies, 4 runs (32 atoms, 36 k-points): from 17 s (bands at 4 k-points) to 43 s (bands at 22 k-points) on 16 vCPUs, summing to 2.0 min.", "Our DFT code, HSE06 single point with band energies (32 atoms, 8 k-points, bands at 5 k-points): 3.9 min on 32 vCPUs (AMD EPYC).", "Our DFT code, r²SCAN DFPT Γ-point phonons, permittivity and Born charges with their ground state (32 atoms, 36 k-points, 288-point k-mesh for the density and further k-points of its own for the field's response): 19 min on 32 vCPUs (Intel Xeon).", "pydefect, finite-size charge corrections, 13 runs: 1 to 4 s each on 4 vCPUs, summing to 26 s.", "Its runs, timed or not, include those on the perfect crystal, and the semilocal search for the defect's structures."]}}